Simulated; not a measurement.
{"formula": "CsCrUO6(OH)·H2O", "space_group": "P2_1/c", "property": "refractive index and optical absorption", "method": {"name": "r²SCAN by independent particles, moved to HSE06's gap, without excitons, local fields, phonons or spin–orbit coupling", "program": "dft", "known_error": "In our tests on 54 crystals with direct gaps over 1.2 eV, it missed the refractive index measured below the gap by 3% on average, while Abbe numbers were about a quarter too high, and absorption near the edge was often only half the measured."}, "notes": ["The onsets share the error of HSE06's gap.", "Coordinates of k are in the reciprocal axes of the conventional cell.", "The remaining notes are on the crystal's structure and ground state.", "Where empty 5f levels set the gap, that in r²SCAN can be far narrower than a hybrid functional's, and we haven't tested it against measurement.", "With spin–orbit coupling a gap in r²SCAN is usually too narrow, so it needn't be nearer the real one than the gap without."], "caution": "Some of these results are doubtful; see the notes after them.", "values": {"refractive_index_at_long_wavelengths": 1.83, "electronic_permittivity": 3.36, "refractive_index_at_589_nm": 1.89, "refractive_index_at_589_nm_by_polarisation": {"at 21° from c": 1.88, "at 43° from a": 1.89, "along b": 1.89}, "birefringence_at_long_wavelengths": 0.029, "birefringence_at_589_nm": 0.017, "abbe_number": 19, "onset_of_direct_absorption_at_1_per_μm_eV": 3.9, "onset_above_band_gap_eV": 0.01, "onset_of_direct_absorption_at_10_per_μm_eV": 4.15, "direct_absorption_at_589_nm_per_μm": 0, "efficiency_of_an_ideal_solar_cell_0.5_μm_thick_by_direct_absorption_percent": 0.1}, "structure": {"cell": {"a": 8.373, "b": 11.789, "c": 9.37, "beta": 111.95}, "sites": [["Cs", "4e", 0.0791, 0.2107, 0.4795], ["Cr", "4e", 0.3118, 0.6428, 0.4857], ["U", "4e", 0.4761, 0.5755, 0.1786], ["O", "4e", 0.0445, 0.5948, 0.7677], ["O", "4e", 0.1183, 0.6164, 0.3714], ["O", "4e", 0.2794, 0.5003, 0.1418], ["O", "4e", 0.3288, 0.1535, 0.2874], ["O", "4e", 0.3097, 0.7431, 0.0869], ["O", "4e", 0.3883, 0.5347, 0.6024], ["O", "4e", 0.4138, 0.5836, 0.9091], ["O", "4e", 0.4355, 0.6702, 0.3865], ["H", "4e", 0.0067, 0.0235, 0.7789], ["H", "4e", 0.1684, 0.582, 0.8099], ["H", "4e", 0.4328, 0.6586, 0.8754]], "relaxed_in": "r²SCAN", "starting_structure": "a measured one from the Crystallography Open Database"}, "ground_state": {"method": "r²SCAN", "program": "dft", "energy_above_hull_meV_per_atom": 0, "magnetic_order": "none"}, "notes_on_the_results": {"notes": ["Every transition is moved up by 1.42 eV, which makes the least direct gap 3.89 eV, as in HSE06. That is also its band gap.", "The transition across r²SCAN's least direct gap, at the zone-boundary point k = (0.5, 0, 0), is weak: its Kane energy 2|p|²/m is 0.03 eV, as a mean over polarisations. The first transition at that point whose mean Kane energy is 1 eV or more lies 1.07 eV higher.", "Some polarisation reaches 1 per μm at 3.89 eV, and at 4.10 eV all of them do, a spread of 0.22 eV. The first polarisation lies along b and the last at 8° from a, 90° apart.", "Up to 11 eV, the mean ε₂, smoothed by 0.1 eV, has peaks of 3.1 at 4.7 eV, 2.7 at 8.3 eV and 3.0 at 8.8 eV.", "With an empty 5f shell, the real absorption can begin far under HSE06's gap. UO₃'s begins about 1 eV under it (Wei et al., Chem. Sci. 16, 6744, 2025), and uranyl salts absorb from 2.5 eV (Skrodzki et al., Sci. Rep. 8, 11629, 2018), though our HSE06 gives UO₂F₂ a gap of 5.0 eV. If p, d or f levels of uranium form a band edge, spin–orbit coupling mixes them, which can brighten a weak or forbidden transition, though not one that parity forbids, and can shrink the spread between polarisations. r²SCAN misplaces the f levels of uranium, so the transitions from or to them are unreliable.", "Spin–orbit coupling, which is left out, narrows the least direct gap by 0.13 eV, and may move the onsets by as much.", "A uranyl group also absorbs light from about 2.5 eV (Skrodzki et al., 2018, Sci. Rep. 8, 11629), by an excitation within the group, which a band gap leaves out.", "The remaining notes are on the crystal's structure and ground state.", "The ground state's band edges weren't searched for again with spin–orbit coupling, so its gap with that may be too wide."]}, "run_times": {"this_property": ["HSE06 single point with band energies (56 atoms, 8 k-points, bands at 5 k-points): 7.1 min on 32 vCPUs (AMD EPYC).", "r²SCAN single point with independent-particle optics (56 atoms, 24 k-points, 421 bands, k·p interpolation between the k-points): 85 s on 16 vCPUs (AMD EPYC).", "r²SCAN single point with independent-particle optics (56 atoms, 24 k-points, 1 k-point for the optics, 149 empty bands): 61 s on 16 vCPUs (AMD EPYC).", "Together these used 4.4 vCPU-hours."]}}